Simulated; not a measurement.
{"formula": "C14H11N2NdO11", "space_group": "P-1", "property": "effective masses", "method": {"name": "r²SCAN+rVV10 without spin–orbit coupling or phonons, as the bare bands' conductivity masses, averaged over each edge's carriers at 300 K", "program": "Our DFT code and BoltzTraP2 26.3.1"}, "notes": ["A carrier's mass is the harmonic mean over directions.", "The distance to the next band is the least at one k-point, among the states within 0.1 eV of the edge.", "A density-of-states mass gives the effective density of states at 300 K, and can lie under the conductivity mass where a band isn't parabolic.", "Real 4f levels, which are left out, can lie within the gap, and then take the place of a band edge.", "Values are capped at 50 mₑ. A heavier mass is only rough, and the interpolation's noise can make it far too light.", "Coordinates of k are in the reciprocal axes of the conventional cell.", "The remaining notes are on the crystal's structure and ground state.", "Nd is calculated as trivalent, with its 4f electrons held in the core, so their moment and levels are left out. Its PAW file is pslibrary's, regenerated with an added f projector that was set by agreement with VASP.", "The gap in r²SCAN+rVV10 is usually too narrow, but the 4f levels that are left out, above all Pr's and Tb's, can really lie inside a wide gap, and make the real one narrower still."], "caution": "Some of these results are doubtful; see the notes after them.", "structure": {"cell": {"a": 9.017, "b": 9.281, "c": 9.221, "alpha": 85.65, "beta": 90.58, "gamma": 84.86}, "sites": [["N", "2i", 0.1231, 0.1652, 0.1677], ["N", "2i", 0.1355, 0.8784, 0.7199], ["H", "2i", 0.0139, 0.6609, 0.5266], ["H", "2i", 0.1332, 0.4024, 0.4149], ["H", "2i", 0.3025, 0.2428, 0.6766], ["H", "2i", 0.3167, 0.5058, 0.5383], ["H", "2i", 0.3218, 0.5844, 0.3327], ["H", "2i", 0.3274, 0.6763, 0.0656], ["H", "2i", 0.403, 0.3849, 0.4465], ["H", "2i", 0.4232, 0.6532, 0.9306], ["H", "2i", 0.4349, 0.0231, 0.5799], ["H", "2i", 0.4582, 0.8805, 0.1882], ["H", "2i", 0.4901, 0.1394, 0.1048], ["Nd", "2i", 0.0948, 0.6282, 0.8526], ["C", "2i", 0.057, 0.2641, 0.8246], ["C", "2i", 0.0542, 0.9984, 0.7556], ["C", "2i", 0.1029, 0.0273, 0.2099], ["C", "2i", 0.1183, 0.1315, 0.7526], ["C", "2i", 0.2207, 0.7769, 0.3044], ["C", "2i", 0.2261, 0.9225, 0.2259], ["C", "2i", 0.2555, 0.1392, 0.6858], ["C", "2i", 0.2585, 0.2046, 0.1359], ["C", "2i", 0.2719, 0.3644, 0.1], ["C", "2i", 0.2697, 0.886, 0.6621], ["C", "2i", 0.3299, 0.0173, 0.6341], ["C", "2i", 0.3528, 0.7445, 0.6274], ["C", "2i", 0.3645, 0.9621, 0.1812], ["C", "2i", 0.3826, 0.1048, 0.1357], ["O", "2i", 0.0369, 0.3716, 0.3862], ["O", "2i", 0.0402, 0.7508, 0.08], ["O", "2i", 0.1143, 0.3795, 0.7872], ["O", "2i", 0.1353, 0.7565, 0.4042], ["O", "2i", 0.1492, 0.445, 0.0764], ["O", "2i", 0.2981, 0.6286, 0.6743], ["O", "2i", 0.3156, 0.4592, 0.4456], ["O", "2i", 0.322, 0.678, 0.2638], ["O", "2i", 0.3274, 0.7003, 0.9609], ["O", "2i", 0.3967, 0.409, 0.0961], ["O", "2i", 0.4678, 0.752, 0.5546]], "relaxed_in": "r²SCAN+rVV10", "starting_structure": "a measured one from the Crystallography Open Database"}, "values": {"electron_mass_mₑ": 6.6, "electron_masses_by_direction_mₑ": {"at 23° from [101]": 3.9, "at 21° from [10−1]": 5.3, "normal to the ac plane": "over 50"}, "electron_density_of_states_mass_mₑ": 8.0, "effective_density_of_conduction_states_at_300_K_per_cm3": 5.6e+20, "conduction_bottom_at": "near k = (−0.3, 0.03, 0.33)", "distance_to_the_next_conduction_band_eV": 0.01, "hole_mass_mₑ": 10, "hole_masses_by_direction_mₑ": {"at 11° from a": 4.5, "at 14° from [01−1]": 22, "at 14° from [011]": 31}, "hole_density_of_states_mass_mₑ": 8.4, "effective_density_of_valence_states_at_300_K_per_cm3": 6.1e+20, "valence_top_at": "zone-boundary point k = (0.5, 0.5, 0.5)", "distance_to_the_next_valence_band_eV": 0.0}, "ground_state": {"method": "r²SCAN+rVV10", "program": "our DFT code", "energy_above_hull_meV_per_atom": 161, "magnetic_order_without_4f_moments": "none"}, "notes_on_the_results": {"notes": ["Electrons, whose edge lies at a point near k = (−0.3, 0.03, 0.33): 3.94 mₑ at 23° from [101], 5.26 at 21° from [10−1] and 120 normal to the ac plane, with a harmonic mean of 6.64. Their density-of-states mass, with all bands and valleys, is 7.95 mₑ. At the edge's own wavevector, the next band lies 0.21 eV higher. Among the states within 0.1 eV of the edge, that vertical distance falls to about 0.01 eV.", "HSE06 puts the valence top at zone-boundary point k = (0.5, 0, −0.5), so the holes' masses may differ from these.", "The remaining notes are on the crystal's structure and ground state.", "The crystal's relaxation moved far from the starting structure.", "Its volume ends 5% smaller than in the measured structure from which it began. The calculation leaves out thermal and zero-point expansion."], "on_the_method": {"known_error": "We have no test on bands as narrow as its electrons' and holes', whose masses depend strongly on the functional, and whose real carriers often hop as small polarons."}}, "run_times": {"this_property": ["Our DFT code, r²SCAN+rVV10 single point with band energies, 6 runs (78 atoms, 16 k-points): from 18 s (bands at 1 k-point) to 2.0 min (bands at 320 k-points) on 16 vCPUs (AMD EPYC), summing to 7.2 min.", "BoltzTraP2, band interpolation and Boltzmann transport (78 atoms, 12 bands, 565 irreducible k-points): 6 s on 4 vCPUs (AMD EPYC).", "Together these used 1.9 vCPU-hours."]}}